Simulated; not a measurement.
{"formula": "ZrVFe", "space_group": "Amm2", "property": "electric field gradients and quadrupole couplings", "method": {"name": "r²SCAN", "program": "dft", "known_error": "In our tests on 74 crystals, none a known magnet or with a U, 83 quadrupole couplings lay typically 10% from the measured ones, but small ones can be far off, and in four salts with nearly degenerate d orbitals Fe's Mössbauer splittings were mostly 1.6 to 3 times too large."}, "notes": ["The gradients are for atoms at rest. Vzz is the tensor's principal value of largest size. A coupling is the size of eQVzz/h, for the isotope's tabulated quadrupole moment Q (Stone, IAEA, INDC(NDS)-0833, 2021). A site's number counts its element's sites in the structure's order.", "The gradients are those of the magnetic state, whose order, uneven filling of the orbitals or slight distortion can give a site a gradient or an asymmetry that the structure's symmetry forbids. Where it makes a site's atoms differ, the largest is given. An NQR line leaves out the hyperfine field of that order, which would split it.", "The remaining notes are on the crystal's structure and ground state.", "r²SCAN puts the magnetic metals Cr, Fe and Co too low in energy beside many of their compounds, so one that has been made can seem unstable, most of all where that element is among its competing phases.", "r²SCAN can give a metal moments that are too large, or that the real one lacks, and can choose the wrong order.", "r²SCAN's large moments on V made several metals' volumes over 5% too large in our tests."], "caution": "Some of these results are doubtful; see the notes after them.", "structure": {"cell": {"a": 8.398, "b": 5.122, "c": 8.799}, "sites": [["Zr", "4c", 0.1941, 0, 0], ["Zr", "4c", 0.314, 0, 0.3313], ["V", "2a", 0, 0, 0.4958], ["V", "2b", 0.5, 0, 0.8245], ["V", "4d", 0, 0.2475, 0.2491], ["Fe", "4c", 0.2516, 0, 0.663], ["Fe", "4e", 0.5, 0.2489, 0.0761]], "relaxed_in": "r²SCAN", "starting_structure": "a calculated one from the Alexandria database"}, "values": {"sites": {"Zr1": {"Vzz_1e21_V_per_m2": -1.94, "asymmetry": 0.48, "isotope": "91Zr", "quadrupole_coupling_size_MHz": 8.27, "highest_NQR_line_MHz": 2.38}, "Zr2": {"Vzz_1e21_V_per_m2": -0.79, "asymmetry": 0.88, "isotope": "91Zr", "quadrupole_coupling_size_MHz": 3.37, "highest_NQR_line_MHz": 0.91}, "V1": {"Vzz_1e21_V_per_m2": -2.22, "asymmetry": 0.14, "Vzz_axis": "along a", "isotope": "51V", "quadrupole_coupling_size_MHz": 2.79, "highest_NQR_line_MHz": 0.597}, "V2": {"Vzz_1e21_V_per_m2": -2.73, "asymmetry": 0.2, "Vzz_axis": "along c", "isotope": "51V", "quadrupole_coupling_size_MHz": 3.44, "highest_NQR_line_MHz": 0.733}, "V3": {"Vzz_1e21_V_per_m2": -1.94, "asymmetry": 0.25, "Vzz_axis": "along a", "isotope": "51V", "quadrupole_coupling_size_MHz": 2.43, "highest_NQR_line_MHz": 0.519}, "Fe1": {"Vzz_1e21_V_per_m2": -2.89, "asymmetry": 0.11}, "Fe2": {"Vzz_1e21_V_per_m2": -2.57, "asymmetry": 0.77}}}, "ground_state": {"method": "r²SCAN", "program": "dft", "energy_above_hull_meV_per_atom": 10, "magnetic_order": "antiferromagnetic"}, "notes_on_the_results": {"notes": ["By Löwdin's projections, V1's d orbitals hold 4.02 electrons, and dxy + dx²−y² − (dxz + dyz)/2 − dz² is +0.14, with z along the axis of Vzz; V2's d orbitals hold 3.92 electrons, and dxy + dx²−y² − (dxz + dyz)/2 − dz² is −0.02, with z along the axis of Vzz; V3's d orbitals hold 4.02 electrons, and dxy + dx²−y² − (dxz + dyz)/2 − dz² is +0.13, with z along the axis of Vzz. These counts move charge from anions to cations, so they compare only between sites with like neighbours, and to about 0.03 electron. A positive imbalance makes Vzz more positive, but uneven p orbitals, which aren't counted, often outweigh it.", "At Zr1, Zr2, Fe1 and Fe2, a coarser mesh of k-points may change the gradient by up to a quarter, or by 0.04 × 10²¹ V/m² where it is small.", "Where the asymmetry is near 1, Vzz's sign and axis say little.", "The remaining notes are on the crystal's structure and ground state.", "The crystal lies 10 meV per atom above another structure of this formula, one from Alexandria in space group Imma."]}, "run_times": {"this_property": ["r²SCAN single point with electric field gradients, 2 runs (24 atoms, spin-polarised): 6.3 min (300 k-points) and 8.1 min (576 k-points) on 16 vCPUs (Intel Xeon).", "r²SCAN single point (24 atoms, 256 k-points, spin-polarised): 2.0 min on 16 vCPUs (AMD EPYC).", "Together these used 4.4 vCPU-hours."]}}